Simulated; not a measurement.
{"step": "Ir(CH3C(O)CC(CH3)O)(acac)* → Ir(acac)* + CH3C(O)CC(CH3)O*", "abbreviations": {"acac": "acetylacetonate, C5H7O2"}, "face": "Ir(211)", "about": "Part of a network of reactions for the thermal atomic layer deposition of Ir on itself. The slab was cut from the crystal at rev-vdW-DF2's lattice (a = 3.859 Å), and is 8.5 Å thick, with its lowest 50% of atoms held. It has (111) terraces three atoms wide, between (100) steps. In rev-vdW-DF2's tests of this slab with Cl, CO and an adatom, a finer k-mesh than the energies' moved an energy of adsorption by up to 0.008 eV (0.4%), a wider cell (where the site was the same) by 0.009 eV (0.5%), and more held layers by 0.02 eV (1.2%), where the percentages are of those energies' mean size.", "method": "Plane-wave PAW DFT in our DFT code. rev-vdW-DF2 made the structures and vibrations, from starts that learned potentials proposed, and r²SCAN+rVV10, optB88-vdW and RPBE are single points on those structures. optB88-vdW is close kin to rev-vdW-DF2, so their agreement shows little, and RPBE has no dispersion, so it binds large fragments too weakly. A star marks what is adsorbed. Each fragment is alone in its cell on a clean face, where a film that grows is crowded and rough. Energies are electronic, with no zero-point energy unless they say so. The slab is Ir120, with its lowest 60 atoms held, in a cell of 1.82 nm² by 27.5 Å, with a dipole correction. Its k-mesh is 2×2 shifted for structures and 2×2 shifted for energies, which are extrapolated from a Gaussian smearing of 0.2 eV. Each energy had a search for lower electronic states. rev-vdW-DF2's also tested for a magnet, and the other methods have spin only where it found one. Wavenumbers are with the slab held still, so by the reduced mass the stretch of a bond to one of its atoms is too low, by up to about half where that atom is much the lighter. Reactants and products are each at their lowest found, and apart, from runs that aren't among those timed here. Atoms count as bonded within 1.22 times the sum of their covalent radii plus 0.1 Å, and hollows of different stacking aren't told apart.", "search": "The learned potential PET-MAD began 32 scans, and refined the lowest, which it also tried at 24 other places. Another learned potential climbed from 32 copies of the lowest tops. DFT tried 3 of the lowest paths, and a lower one may exist. Moves between sites and conformers are taken to be faster than the step. One calculator jumped between all these structures, which is the likely cause of any warning on its trajectory's energy.", "known_errors": ["Against 15 barriers of small molecules on Ru, Rh, Ir and NiAl, derived from measurements (three are those of functionals that match molecular beams, one of them RPBE), the mean absolute error was 0.41 eV (46% of the mean size) in rev-vdW-DF2, 0.50 (55%) in r²SCAN+rVV10, 0.35 (39%) in optB88-vdW and 0.16 (18%) in RPBE. On average rev-vdW-DF2 put the 7 from the gas 0.56 eV (77%) too low, the 5 splittings on the surface 0.29 eV (31%) too low and the 3 recombinations 0.28 eV (22%) too high. In rev-vdW-DF2, 29 differences between them of over 0.2 eV (0.87 on average) were 58% off, and 86% had the right sign. So rev-vdW-DF2 missed our pass mark (0.2 eV and 25%, with differences under 50% off and 85% right in sign). RPBE met it. Trends between faces are barely tested. No measured case had a halogen, a precursor or a large ligand, or was on Mo or a silicide.", "In all 26 whole reactions that were checked against tabulated enthalpies (of metal halides, carbonyls and RuO₄), all four methods put the way from the gaseous precursor to the film too far uphill, by a mean 1.6 to 1.9 eV a molecule (47% to 57% of the mean size). Their spread doesn't show this error, and how it's shared among the steps is unknown.", "A random 162 steps were searched again on PET-MAD alone, about three times as hard and from another seed. In rev-vdW-DF2 its top was over 0.1 eV lower (about 14% of a typical barrier) in 24, and that much higher in 11. Only 10 of the lower ones were converged saddles that lead to the products, and those were at most 0.5 eV lower.", "As a test of the program alone, VASP made r²SCAN+rVV10 single points on the same structures for 1099 steps of smaller fragments without spin. Its barriers differed from our DFT code's by a mean 0.004 eV (0.6% of their mean size), and by at most 0.03."], "outcome": "The top is a saddle that was converged on DFT's forces, with a negative curvature along its mode. DFT relaxations from its two sides gave the structures before and after it. Those could stop at 0.05 eV/Å, so either may be a shelf and no true minimum.", "top_above_the_reactants_eV": {"rev-vdW-DF2": 0.82, "r²SCAN+rVV10": 0.81, "optB88-vdW": 0.86, "RPBE": 1.04, "range": "0.23 eV, 26% of their mean size (0.05 eV without RPBE)"}, "reaction_energy_eV": {"rev-vdW-DF2": -0.26, "r²SCAN+rVV10": -0.26, "optB88-vdW": -0.21, "RPBE": -0.58, "range": "0.37 eV, 113% of their mean size (0.05 eV without RPBE)", "signs": "agree"}, "rates": {"about": "By transition-state theory, at kT/h over the highest in free energy of the top and the two sides, with no tunnelling, diffusion or count of equivalent paths. Where two fragments meet, a constant is per site, and is to be multiplied by both coverages. The adsorbate's atoms vibrate harmonically on a rigid slab, with imaginary modes and those under 50 cm⁻¹ raised to that, which understates the entropy of what is loosely bound.", "°C": [200, 300, 400], "forward": {"rev-vdW-DF2_zero_point_change_to_the_top_eV": 0.01, "rev-vdW-DF2_prefactor_over_the_top_at_300_°C_per_s": "7.8e+11", "log10_rate_constant_per_s": {"rev-vdW-DF2": [3.1, 4.6, 5.7], "r²SCAN+rVV10": [3.3, 4.8, 5.8], "optB88-vdW": [2.7, 4.3, 5.4], "RPBE": [0.7, 2.7, 4.0], "range": [2.6, 2.1, 1.8], "range_without_RPBE": [0.6, 0.5, 0.4]}}, "backward": {"rev-vdW-DF2_zero_point_change_to_the_top_eV": -0.03, "rev-vdW-DF2_prefactor_over_the_top_at_300_°C_per_s": "2.3e+12", "log10_rate_constant_per_s": {"rev-vdW-DF2": [1.1, 3.1, 4.5], "r²SCAN+rVV10": [1.3, 3.3, 4.6], "optB88-vdW": [1.3, 3.2, 4.6], "RPBE": [-4.6, -1.6, 0.5], "range": [5.9, 4.9, 4.1], "range_without_RPBE": [0.2, 0.2, 0.1]}}}, "in_rev-vdW-DF2": {"apart": {"Ir(CH3C(O)CC(CH3)O)(acac)*": "Ir to 5 Ir; C to 1 Ir (×2); O to 1 Ir (×2); C to 2 Ir", "Ir(acac)*": "Ir to 5 Ir; C to 1 Ir (×2); O to 1 Ir", "CH3C(O)CC(CH3)O*": "O to 1 Ir (×2); C to 1 Ir"}, "along_the_path": {"before": {"eV_against_the_top_on_the_structures_mesh": -0.46, "parting_Ir1–O21_Å": 2.1, "bonded": "Ir to 5 Ir; C to 1 Ir (×2); O to 1 Ir (×2); C to 2 Ir"}, "top": {"eV_against_the_top_on_the_structures_mesh": 0.0, "parting_Ir1–O21_Å": 2.63, "bonded": "Ir to 5 Ir; C to 1 Ir (×2); O to 1 Ir (×2); C to 2 Ir"}, "after": {"eV_against_the_top_on_the_structures_mesh": -0.35, "parting_Ir1–O21_Å": 3.24, "bonded": "Ir to 5 Ir; C to 1 Ir (×2); O to 1 Ir (×3); C to 2 Ir"}}, "at_the_top": {"bonds_to_the_slab_Å": {"Ir1–Ir(s)": [2.54, 2.59, 2.65, 2.66, 2.72], "C6–Ir(s)": [2.13], "O7–Ir(s)": [2.24], "C8–Ir(s)": [2.2], "C22–Ir(s)": [2.14, 2.2], "O28–Ir(s)": [2.04]}, "own_bonds_Å": {"C2–C6": 1.5, "Ir1–O7": 2.14, "C6–O7": 1.4, "C6–C8": 1.47, "C8–C10": 1.45, "C10–C11": 1.5, "Ir1–O15": 2.1, "C10–O15": 1.27, "C16–C20": 1.51, "C20–O21": 1.27, "C20–C22": 1.47, "C22–C23": 1.44, "C23–C24": 1.5, "C23–O28": 1.28}, "bader_charge_e": -0.65, "bader_charges_e": {"Ir1": 0.5, "C2": 0.03, "C6": 0.43, "O7": -0.93, "C8": -0.12, "C10": 0.8, "C11": 0.01, "O15": -1.07, "C16": 0.01, "C20": 0.8, "O21": -1.08, "C22": -0.25, "C23": 0.77, "C24": 0.02, "O28": -1.04}, "work_function_eV": {"clean": 5.53, "with_it": 4.31}, "d_band_centre_of_the_bonded_atoms_when_clean_eV": -2.05, "largest_move_of_a_slab_atom_Å": 0.28, "wavenumbers_cm-1": "163i 31 63 77 87 96 97 105 117 135 146 159 161 178 186 208 208 221 236 240 264 265 318 322 330 381 387 418 492 508 518 545 554 582 601 627 643 781 803 874 906 944 951 973 984 989 990 996 999 1009 1105 1192 1211 1218 1287 1329 1332 1342 1349 1371 1377 1402 1403 1411 1414 1415 1422 1423 1434 1444 1482 2909 2920 2939 2951 2987 2996 2996 3017 3029 3050 3054 3055 3057", "structure_Å": "Ir1 0.00 0.00 0.80; C2 -3.64 -1.23 2.66; H3 -3.60 -0.97 3.73; H4 -4.29 -0.50 2.15; H5 -4.09 -2.23 2.55; C6 -2.25 -1.19 2.09; O7 -1.71 0.10 2.08; C8 -1.38 -2.35 2.29; H9 -1.89 -3.24 2.68; C10 0.04 -2.30 2.56; C11 0.71 -3.48 3.21; H12 0.13 -3.87 4.05; H13 1.72 -3.21 3.53; H14 0.79 -4.28 2.45; O15 0.78 -1.32 2.24; C16 2.46 3.11 3.12; H17 2.25 4.14 2.80; H18 1.82 2.91 3.99; H19 3.52 3.02 3.39; C20 2.05 2.19 2.00; O21 0.90 2.37 1.50; C22 2.93 1.14 1.48; C23 3.57 0.24 2.41; C24 3.26 0.20 3.88; H25 2.20 0.39 4.07; H26 3.54 -0.78 4.27; H27 3.85 0.96 4.42; O28 4.41 -0.63 2.01; Ir(s) 0.48 -1.47 -1.36; Ir(s) -0.10 1.23 -1.43; Ir(s) 2.32 0.28 -0.45; Ir(s) -2.33 0.85 0.06; Ir(s) -1.77 -1.96 0.16; Ir(s) 4.18 2.11 0.04; Ir(s) 4.80 -0.63 0.02"}}, "notes": ["Whatever has over nine atoms other than H is in a wider cell than the rest. Each energy is taken against its own cell's clean slab."], "run_times": ["a search for a fragment's poses with the learned potential PET-MAD (148 atoms): 1,725 s on 16 vCPUs (AMD EPYC).", "a search for a step's saddles with the learned potential PET-MAD (148 atoms): 855 s on 16 vCPUs (AMD EPYC).", "rev-vdW-DF2 search for a saddle and its ends in our DFT code, with the learned potential PET-MAD choosing the steps, 2 runs (148 atoms): 1,878 to 5,035 s each on 16 vCPUs (AMD EPYC).", "rev-vdW-DF2 relaxation of a slab in our DFT code (120 atoms): 117 s on 16 vCPUs (AMD EPYC).", "rev-vdW-DF2 single point on a slab in our DFT code, with a search for lower electronic states, 3 runs (120 to 148 atoms): 104 to 699 s each on 16 vCPUs (AMD EPYC).", "r²SCAN+rVV10 single point on a slab in our DFT code, with a search for lower electronic states, 2 runs (120 to 148 atoms): 311 to 753 s each on 16 vCPUs (AMD EPYC, Intel Xeon).", "optB88-vdW single point on a slab in our DFT code, with a search for lower electronic states, 2 runs (120 to 148 atoms): 102 to 120 s each on 16 vCPUs (AMD EPYC).", "RPBE single point on a slab in our DFT code, with a search for lower electronic states, 2 runs (120 to 148 atoms): 76 to 91 s each on 16 vCPUs (AMD EPYC).", "searches for saddles and their ends with a learned potential, and not DFT (148 atoms): 36 s on one shared H100.", "rev-vdW-DF2 force constants of an adsorbate by finite differences in our DFT code, 5 runs (148 atoms): 1,815 to 3,179 s each on 16 vCPUs (AMD EPYC, Intel Xeon)."]}